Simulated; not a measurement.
{"material": "Hf0.5Zr0.5O2 with Mg on 3.12% of the cation sites and compensating vacancies on 1.56% of the O sites, as a (111) film at -3% biaxial strain", "series": ["Hf0.5Zr0.5O2 with 1 X on cation sites and 1 anion vacancy, in a cell of 32 formula units, as a (111) film at -3% strain: the element X changes", "Hf0.5Zr0.5O2 with 1 Mg on cation sites and 1 anion vacancy, in a cell of 32 formula units, as a (111) film: the strain changes", "Fluorite oxides with 1 Mg on cation sites and 1 anion vacancy, in a cell of 32 formula units, as a (111) film at -3% strain: the host changes"], "method": "Plane-wave PAW DFT in our DFT code, with static nuclei, in a neutral periodic cell of 32 formula units, Zr16Hf15MgO63. Structures were searched with the learned potential PET-MAD, which also proposed the steps, and relaxed on r²SCAN+rVV10's forces at the k-point (¼, ¼, ¼). Values in r²SCAN, PBEsol and LDA are each relaxed again in that functional, on its own lattice, and HSE06's are single points on the r²SCAN+rVV10 structures. Energies, gaps and charges are taken on four k-points that include Γ, after a search for lower electronic states, which also tries spin in the main method, and in the others if the gap is narrow. A gap is between the last filled and the first empty level there, a defect's included. The smooth cutoff is centred at 570 eV, or 510 eV in HSE06. The film is a bulk cell with no surfaces, whose plane is held at this strain from the same composition's stress-free polar phase (positive is tensile). It can stretch and shear out of that plane. The polar phase's long axis is a, its polar and spacer layers alternate along b, and its polar axis is c. Space groups are those of the pure oxides. The starting state was tested for a plateau by relaxing its atoms further, towards 0.001 eV/Å, and then its cell if they moved, and any fall of over 0.5 meV per formula unit was kept. The reversed states and any minimum on a route weren't tested so. The cations are in one fixed quasi-random arrangement. Coordinations are Hoppe's effective ones, with their weighted bond lengths. The dopants' and vacancies' sites aren't searched again in the reversed state, so it can differ in energy. Uniform reversal is a climbing elastic band on which the rows of anions along c are held in step, as is the ions' net shift along a and b. The atoms are otherwise free. A barrier is its top over the starting state. That top wasn't tested for a second unstable direction, so a lower way may lie beside it. The polarisation is half the charge that a reversal moves along c, by Berry phases. Those phases, and the images' and the reversed state's energies, are at (¼, ¼, ¼). The steepest slope is the field along c at which the band's own path would run downhill throughout. Nothing is relaxed in a field, so it only estimates the intrinsic coercive field. Real films switch by nuclei and moving walls, at lower fields. The free path holds no atoms, and its barrier depends on the cell's size. It was searched with PET-MAD, on which its way between the saddles rests. The other methods have only the saddle that is highest in the main one.", "known_errors": ["The checks against measurements give mean differences, for r²SCAN+rVV10 unless another method is named. Our marks were set beforehand. A value's is in brackets, and changes between compositions or stresses have to be within 50% of their size, with 80% going the right way.", "The polarisation by the tetragonal route, against spontaneous ones inferred from Y-doped HfO2 films: 12% off on 3 values (mark 20%). This met our marks.", "That polarisation, against √3 times the remanent one of (111) HfO2 films with Ce, Y or Zr: 2.1 times as large on 5 values (mark 20%); the changes are 46% off; 2 of 2 go the right way. This missed our marks. A remanent value counts only the part of a film that is polar and switches.", "The steepest slope of a uniform reversal's energy against its polarisation, on the route where it's least, against the coercive fields along c of (111) HfO2 films with Ce, Y or Zr: 7.7 times as large on 5 values (mark 50%). This missed our marks. Films switch by nuclei and moving walls.", "Barriers have no measured values. Other dopants weren't checked, nor the effects of vacancies or strain.", "VASP's r²SCAN+rVV10 differs by 4% on 22 barriers (of 74 meV per formula unit on average).", "In undoped crystals, on 24 barriers (of 106 meV per formula unit on average), the differences from the RPA are 5% for r²SCAN+rVV10, 7% for r²SCAN, 5% for PBEsol, 9% for LDA and 12% for HSE06.", "The free path is searched twice, the second time harder, and the lower sound one is kept. ", "Our DFT code warns that the Berry phases' mesh is coarse, but 2×2×4 k-points changed 15 polarisations by 0.3% at most.", "Another quasi-random arrangement of the dopants changed 48 uniform barriers by 11% on average, and 37 meV per formula unit at most."], "doubts": ["Some of these results are doubtful; see the notes after them."], "starting_state": {"r²SCAN+rVV10": {"a_b_c_A": [5.173, 4.999, 5.028], "angles_deg": [87.5, 87.8, 87.8], "volume_per_cation_site_A3": 32.43, "by_element": {"Mg": {"coordination": 5.5, "bond_A": 2.067, "bader_charge_e": 1.76}, "Hf": {"coordination": 6.7, "bond_A": 2.106, "bader_charge_e": 2.72}, "Zr": {"coordination": 6.7, "bond_A": 2.122, "bader_charge_e": 2.68}, "O": {"coordination": 3.4, "bond_A": 2.113, "bader_charge_e": -1.36}}, "mean_anion_shifts_from_fluorite_A": {"tetragonal_along_a": 0.334, "polar_along_c": 0.284, "antipolar_along_c": 0.279}, "mean_stress_in_the_plane_GPa": -12.5}, "gap_eV": {"r²SCAN+rVV10": 4.15, "HSE06": 5.31}}, "uniform_reversal": {"by the tetragonal structure": {"motion": "The threefold oxygens go back through their fluorite sites, and the same layers end polar.", "barrier_meV_per_formula_unit": {"r²SCAN+rVV10": 31.0, "HSE06": 22.2}, "polarisation_uC_per_cm2": {"r²SCAN+rVV10": 53.0, "r²SCAN": 51.4, "PBEsol": 53.6, "LDA": 54.5}, "steepest_slope_as_a_field_there_and_back_MV_per_cm": {"r²SCAN+rVV10": [8.9, 7.0], "r²SCAN": [13.3, 6.8], "PBEsol": [10.8, 7.0], "LDA": [8.2, 7.4]}, "reversed_state's_energy_meV_per_formula_unit": {"r²SCAN+rVV10": 15.1, "r²SCAN": 15.1, "PBEsol": 14.2, "LDA": 14.1}, "r²SCAN+rVV10": {"tetragonal_minimum": "none, so the band may pass by other structures", "note": "A structure on the way lies below both polar states, so they're only metastable against it.", "polarisation_normal_to_the_film_uC_per_cm2": 32.0, "anions'_mean_travel_against_the_cations_A": 0.553, "effective_charge_of_an_anion_over_that_travel_e": -1.97, "images": {"charge_switched_uC_per_cm2": [0.0, 6.9, 15.1, 27.0, 41.6, 51.9, 55.7, 57.2, 68.7, 82.8, 91.7, 99.4, 105.9], "energy_meV_per_formula_unit": [0.0, 5.6, 17.4, 24.9, 10.7, -0.7, -2.4, 0.9, 18.7, 31.2, 27.5, 19.5, 15.1], "largest_force_left_eV_per_A": 0.05}}, "top": {"r²SCAN+rVV10": {"a_b_c_A": [5.206, 5.022, 5.06], "angles_deg": [86.9, 87.1, 87.2], "volume_per_cation_site_A3": 32.95, "by_element": {"Mg": {"coordination": 5.2, "bond_A": 2.067, "bader_charge_e": 1.77}, "Hf": {"coordination": 6.3, "bond_A": 2.105, "bader_charge_e": 2.72}, "Zr": {"coordination": 6.4, "bond_A": 2.121, "bader_charge_e": 2.69}, "O": {"coordination": 3.3, "bond_A": 2.113, "bader_charge_e": -1.36}}, "mean_anion_shifts_from_fluorite_A": {"tetragonal_along_a": 0.3, "polar_along_c": -0.144, "antipolar_along_c": -0.133}, "mean_stress_in_the_plane_GPa": -8.8}, "gap_eV": {"r²SCAN+rVV10": 4.22, "HSE06": 5.35}}}, "with the layers changing roles": {"motion": "The spacer layers turn polar as the polar ones turn into spacers. Halfway is the Pbcn structure, or the tetragonal one where the antipolar shift vanishes.", "barrier_meV_per_formula_unit": {"r²SCAN+rVV10": 37.5}, "polarisation_uC_per_cm2": {"r²SCAN+rVV10": 54.8, "r²SCAN": 50.0, "PBEsol": 52.8, "LDA": 57.2}, "steepest_slope_as_a_field_there_and_back_MV_per_cm": {"r²SCAN+rVV10": [8.7, 5.9], "r²SCAN": [10.5, 6.1], "PBEsol": [8.7, 6.0], "LDA": [10.0, 6.8]}, "reversed_state's_energy_meV_per_formula_unit": {"r²SCAN+rVV10": 29.8, "PBEsol": 30.2, "LDA": 33.0}, "antipolar_shift_near_halfway_A": {"r²SCAN+rVV10": 0.04, "r²SCAN": 0.05, "PBEsol": 0.04, "LDA": 0.03}, "r²SCAN+rVV10": {"polarisation_normal_to_the_film_uC_per_cm2": 33.1, "anions'_mean_travel_against_the_cations_A": 0.573, "effective_charge_of_an_anion_over_that_travel_e": -1.97, "images": {"charge_switched_uC_per_cm2": [0.0, 10.9, 22.8, 34.6, 45.0, 51.7, 55.7, 59.9, 67.1, 77.0, 88.4, 98.5, 109.6], "energy_meV_per_formula_unit": [0.0, 10.5, 22.3, 18.3, 6.6, 0.8, 0.5, 3.9, 14.8, 30.8, 37.5, 34.4, 29.8], "largest_force_left_eV_per_A": 0.07}}, "top": {"r²SCAN+rVV10": {"a_b_c_A": [5.218, 5.009, 5.067], "angles_deg": [87.0, 86.9, 87.2], "volume_per_cation_site_A3": 32.98, "by_element": {"Mg": {"coordination": 5.5, "bond_A": 2.084, "bader_charge_e": 1.77}, "Hf": {"coordination": 6.3, "bond_A": 2.095, "bader_charge_e": 2.72}, "Zr": {"coordination": 6.4, "bond_A": 2.118, "bader_charge_e": 2.68}, "O": {"coordination": 3.3, "bond_A": 2.109, "bader_charge_e": -1.36}}, "mean_anion_shifts_from_fluorite_A": {"tetragonal_along_a": 0.323, "polar_along_c": -0.176, "antipolar_along_c": 0.183}, "mean_stress_in_the_plane_GPa": -10.4}, "gap_eV": {"r²SCAN+rVV10": 4.24, "HSE06": 5.37}}}, "across the cation planes": {"motion": "The threefold oxygens go on through a plane of cations, by the Pbcm structure. That moves charge the opposite way to the other two routes.", "barrier_meV_per_formula_unit": {"r²SCAN+rVV10": 120.9, "r²SCAN": 133.1, "PBEsol": 124.2, "HSE06": 147.5}, "polarisation_uC_per_cm2": {"r²SCAN+rVV10": 66.2, "r²SCAN": 67.5, "PBEsol": 66.3}, "steepest_slope_as_a_field_there_and_back_MV_per_cm": {"r²SCAN+rVV10": [14.0, 14.3], "r²SCAN": [14.8, 15.6], "PBEsol": [14.7, 15.1]}, "reversed_state's_energy_meV_per_formula_unit": {"r²SCAN+rVV10": 1.5, "r²SCAN": 2.1, "PBEsol": 1.5}, "r²SCAN+rVV10": {"polarisation_normal_to_the_film_uC_per_cm2": 40.0, "anions'_mean_travel_against_the_cations_A": 0.683, "effective_charge_of_an_anion_over_that_travel_e": -1.99, "images": {"charge_switched_uC_per_cm2": [0.0, 8.1, 18.6, 32.6, 48.8, 66.4, 85.9, 102.6, 115.6, 125.4, 132.4], "energy_meV_per_formula_unit": [0.0, 6.3, 27.0, 64.6, 104.8, 121.1, 102.3, 60.0, 24.3, 5.9, 1.5], "largest_force_left_eV_per_A": 0.05}}, "top": {"r²SCAN+rVV10": {"a_b_c_A": [5.192, 4.965, 4.957], "angles_deg": [88.7, 88.4, 87.9], "volume_per_cation_site_A3": 31.91, "by_element": {"Mg": {"coordination": 5.0, "bond_A": 1.995, "bader_charge_e": 1.76}, "Hf": {"coordination": 6.2, "bond_A": 2.1, "bader_charge_e": 2.71}, "Zr": {"coordination": 6.1, "bond_A": 2.108, "bader_charge_e": 2.67}, "O": {"coordination": 3.1, "bond_A": 2.091, "bader_charge_e": -1.35}}, "mean_anion_shifts_from_fluorite_A": {"tetragonal_along_a": 0.361, "polar_along_c": 0.616, "antipolar_along_c": 0.616}, "mean_stress_in_the_plane_GPa": -10.0}, "gap_eV": {"r²SCAN+rVV10": 3.97, "HSE06": 5.13}}}}, "easiest_uniform_route": {"r²SCAN+rVV10": "by the tetragonal structure"}, "lowest_free_path_found": {"search": "PET-MAD relaxed 14 paths, towards 3 reversed states. The one that was kept, by its r²SCAN+rVV10 top, began as the route by the tetragonal structure, taken as a moving front. It has 2 high summits in PET-MAD, of which r²SCAN+rVV10 refined 1.", "barrier_meV_per_formula_unit": {"r²SCAN+rVV10": 20.5, "r²SCAN": 18.5, "PBEsol": 18.1, "LDA": 17.7, "HSE06": 13.8}, "r²SCAN+rVV10": {"barrier_eV_per_cell": 0.66, "barrier_over_the_lowest_uniform_one": 0.66, "rows_of_oxygen_at_the_top": {"under a fifth of the way": 0, "on their way": 3, "over four fifths of the way": 5}}, "top": {"r²SCAN+rVV10": {"a_b_c_A": [5.176, 5.026, 5.06], "angles_deg": [86.9, 87.5, 87.4], "volume_per_cation_site_A3": 32.8, "by_element": {"Mg": {"coordination": 5.2, "bond_A": 2.049, "bader_charge_e": 1.76}, "Hf": {"coordination": 6.4, "bond_A": 2.105, "bader_charge_e": 2.72}, "Zr": {"coordination": 6.6, "bond_A": 2.125, "bader_charge_e": 2.69}, "O": {"coordination": 3.3, "bond_A": 2.114, "bader_charge_e": -1.36}}, "mean_anion_shifts_from_fluorite_A": {"tetragonal_along_a": 0.308, "polar_along_c": -0.191, "antipolar_along_c": -0.17}, "mean_stress_in_the_plane_GPa": -9.8}, "gap_eV": {"r²SCAN+rVV10": 4.2, "HSE06": 5.34}}}, "changes": {"from": "Hf0.5Zr0.5O2 with Mg on 3.12% of the cation sites and compensating vacancies on 1.56% of the O sites, as a (111) film at 0% biaxial strain", "the barrier to uniform reversal by the tetragonal structure, in meV per formula unit": {"r²SCAN+rVV10": -18.0, "HSE06": -24.7, "methods_agree_on_the_sign": "yes"}, "the barrier to uniform reversal with the layers changing roles, in meV per formula unit": {"r²SCAN+rVV10": -20.3, "methods_agree_on_the_sign": "yes"}, "the barrier to uniform reversal across the cation planes, in meV per formula unit": {"r²SCAN+rVV10": -25.1, "r²SCAN": -23.6, "PBEsol": -23.6, "HSE06": -24.7, "methods_agree_on_the_sign": "yes among these, but there is no value in LDA"}, "the barrier on the lowest free path found, in meV per formula unit": {"r²SCAN+rVV10": -24.8, "r²SCAN": -27.6, "PBEsol": -25.0, "LDA": -20.6, "HSE06": -30.5, "methods_agree_on_the_sign": "yes", "note": "The two paths differ in kind, as only one has its rows in step at its top."}, "the polarisation that reverses by the tetragonal structure, in μC/cm²": {"r²SCAN+rVV10": 3.5, "r²SCAN": 3.6, "PBEsol": 3.5, "LDA": 2.6, "methods_agree_on_the_sign": "yes"}, "the polarisation that reverses across the cation planes, in μC/cm²": {"r²SCAN+rVV10": -0.1, "r²SCAN": -0.1, "PBEsol": 0.3, "methods_agree_on_the_sign": "too close to tell among these, but there is no value in LDA"}}, "r²SCAN+rVV10_structure_at_the_top_by_the_tetragonal_structure": {"cell_A": [[10.404, 0.265, 0.269], [0.236, 10.038, 0.269], [0.236, 0.265, 10.114]], "fractional_positions": {"Mg": "0.9916 0.0163 0.0395", "Hf": "0.9897 0.0075 0.5301; 0.0148 0.2368 0.7868; 0.9886 0.4890 0.5089; 0.0024 0.7480 0.2731; 0.2379 0.2523 0.5313; 0.2524 0.7599 0.5261; 0.5063 0.2371 0.2758; 0.5090 0.2495 0.7782; 0.4847 0.5134 0.0311; 0.4810 0.4900 0.5134; 0.5058 0.7387 0.2834; 0.7551 0.0219 0.7779; 0.7419 0.2464 0.0284; 0.7450 0.2588 0.5269; 0.7368 0.7486 0.0363", "Zr": "0.0014 0.2364 0.2726; 0.9850 0.5091 0.0264; 0.0215 0.7334 0.7601; 0.2568 0.0081 0.2798; 0.2624 0.0114 0.7914; 0.2412 0.2518 0.0305; 0.2515 0.5118 0.2810; 0.2694 0.5107 0.7856; 0.2313 0.7586 0.0318; 0.4917 0.0047 0.0251; 0.4855 0.0055 0.5288; 0.5122 0.7434 0.7683; 0.7607 0.0035 0.2775; 0.7534 0.5069 0.2821; 0.7680 0.5123 0.7814; 0.7595 0.7594 0.5315", "O": "0.1441 0.1249 0.1591; 0.1058 0.1185 0.4063; 0.1450 0.1127 0.6545; 0.1164 0.1142 0.9119; 0.0775 0.3619 0.1251; 0.1474 0.3680 0.3827; 0.0782 0.3542 0.6272; 0.1721 0.3528 0.8655; 0.1320 0.6181 0.1489; 0.1028 0.6210 0.3999; 0.1602 0.6232 0.6511; 0.1143 0.6092 0.8992; 0.0825 0.8669 0.1329; 0.1607 0.8603 0.3752; 0.0960 0.8630 0.6209; 0.1474 0.8594 0.8714; 0.3939 0.1397 0.1523; 0.3526 0.1335 0.4026; 0.3939 0.1401 0.6535; 0.3630 0.1424 0.9019; 0.3230 0.4068 0.1181; 0.4008 0.3842 0.3720; 0.3283 0.3935 0.6241; 0.4256 0.4019 0.8759; 0.3853 0.6455 0.1553; 0.3529 0.6307 0.4009; 0.4102 0.6306 0.6469; 0.3599 0.6460 0.9013; 0.3265 0.9059 0.1142; 0.4087 0.8850 0.3840; 0.3419 0.8885 0.6347; 0.4237 0.8995 0.8703; 0.6407 0.1101 0.1502; 0.6065 0.1082 0.3995; 0.6442 0.1247 0.6507; 0.6109 0.1234 0.9034; 0.5763 0.3520 0.1182; 0.6494 0.3550 0.3737; 0.5840 0.3643 0.6253; 0.6766 0.3537 0.8648; 0.6315 0.6090 0.1512; 0.6039 0.6080 0.4032; 0.6614 0.6318 0.6548; 0.6126 0.6178 0.9027; 0.5774 0.8527 0.1275; 0.6650 0.8476 0.3684; 0.6013 0.8727 0.6268; 0.6795 0.8690 0.8824; 0.8863 0.1429 0.1538; 0.8530 0.1265 0.4053; 0.8948 0.1433 0.6511; 0.8649 0.1172 0.9012; 0.8212 0.4013 0.1155; 0.8980 0.3799 0.3763; 0.8260 0.4032 0.6166; 0.9224 0.3959 0.8731; 0.8846 0.6374 0.1542; 0.8525 0.6284 0.3998; 0.9122 0.6285 0.6422; 0.8651 0.6574 0.8963; 0.8334 0.8919 0.1176; 0.9074 0.8829 0.3959; 0.8553 0.8854 0.6599"}}, "notes_on_the_results": {"doubts": ["The structure found as the top of the route with the layers changing roles lies no higher than an end of its path in HSE06 (28.4 meV per formula unit), so it's no top there, and isn't given as a barrier.", "In LDA, the reversed state of the route across the cation planes distorted past our own limits for counting it as that phase, or changed its variant. It ended 0.24 Å rms from the pure polar phase, with 3 atoms over 0.7 Å from its sites, and 32% of the way to the tetragonal phase.", "In PET-MAD the free path passes through a structure 34 meV per formula unit below both polar states. The barrier that is given counts from the start, and the climb out of that structure is larger.", "On the free path HSE06 has only a point at the r²SCAN+rVV10 top, and is much lower there. Its own top may lie elsewhere on that path and be higher."]}, "run_times": ["tighter r²SCAN+rVV10 relaxations of the phases in our DFT code, 5 runs (95 atoms): 99 to 193 s each on 8 vCPUs (AMD EPYC, Intel Xeon).", "one route's r²SCAN+rVV10 relaxations and elastic bands in our DFT code, with starts and steps from PET-MAD, 3 runs (95 atoms): 1,561 to 2,917 s each on 8 vCPUs (Intel Xeon).", "a search for paths with PET-MAD, and its r²SCAN+rVV10 saddles in our DFT code, 2 runs (95 atoms): 2,411 to 2,729 s each on 16 vCPUs (Intel Xeon).", "r²SCAN+rVV10 single points in our DFT code, with a search for lower electronic states and Bader charges (95 atoms): 7,392 s on 8 vCPUs (Intel Xeon).", "the phases, bands and saddle relaxed again in r²SCAN, in our DFT code, with steps from PET-MAD (95 atoms): 7,510 s on 8 vCPUs (Intel Xeon).", "tighter r²SCAN relaxations of the phases in our DFT code (95 atoms): 198 s on 8 vCPUs (AMD EPYC).", "r²SCAN single points in our DFT code, with a search for lower electronic states (95 atoms): 740 s on 8 vCPUs (Intel Xeon).", "the phases, bands and saddle relaxed again in PBEsol, in our DFT code, with steps from PET-MAD (95 atoms): 1,391 s on 8 vCPUs (Intel Xeon).", "tighter PBEsol relaxations of the phases in our DFT code (95 atoms): 180 s on 8 vCPUs (Intel Xeon).", "PBEsol single points in our DFT code, with a search for lower electronic states (95 atoms): 133 s on 8 vCPUs (AMD EPYC).", "the phases, bands and saddle relaxed again in LDA, in our DFT code, with steps from PET-MAD (95 atoms): 2,620 s on 8 vCPUs (Intel Xeon).", "tighter LDA relaxations of the phases in our DFT code (95 atoms): 493 s on 8 vCPUs (Intel Xeon).", "LDA single points in our DFT code, with a search for lower electronic states (95 atoms): 142 s on 8 vCPUs (AMD EPYC).", "HSE06 single points in our DFT code, with a search for lower electronic states (95 atoms): 2,679 s on 16 vCPUs (AMD EPYC).", "r²SCAN+rVV10 single points in our DFT code, with a search for lower electronic states and Berry phases (95 atoms): 5,953 s on 8 vCPUs (Intel Xeon).", "r²SCAN single points in our DFT code, with a search for lower electronic states and Berry phases (95 atoms): 3,530 s on 8 vCPUs (Intel Xeon).", "PBEsol single points in our DFT code, with a search for lower electronic states and Berry phases (95 atoms): 937 s on 8 vCPUs (Intel Xeon).", "LDA single points in our DFT code, with a search for lower electronic states and Berry phases (95 atoms): 864 s on 8 vCPUs (Intel Xeon).", "HSE06 single points in our DFT code, with a search for lower electronic states, 2 runs (95 atoms): 14 s each on one H100."]}